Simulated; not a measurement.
{"formula": "CaMg2BiN", "space_group": "P4/mmm", "property": "optical response and colour of a metal", "method": {"name": "r²SCAN", "program": "dft", "known_error": "In our tests on 21 metals, its reflectance near 633 nm missed the measured one by 4 percentage points in the median, but by 19 to 28 in copper, TiN and AuAl₂, and in an earlier test by 38 in VN."}, "notes": ["The spectrum is that of independent particles, without local fields or spin–orbit coupling. The free electrons' damping isn't calculated, but taken as 0.1 eV. The transitions between bands are smeared by 0.1 eV, and their lifetimes, which would smooth peaks and dips, are left out.", "A reflectance is a flat surface's at normal incidence, and the colour is that of its mirror reflection in daylight. They and ε are means over polarisations. The film is free-standing and has that mean ε, and the sunlight is AM1.5G. The sphere is far smaller than the wavelength, and a value for a range is a mean over photon energy."], "caution": "Some of these results are doubtful; see the notes after them.", "structure": {"cell": {"a": 4.439, "c": 4.856}, "sites": [["Ca", "1a", 0, 0, 0], ["Mg", "2e", 0, 0.5, 0.5], ["Bi", "1c", 0.5, 0.5, 0], ["N", "1b", 0, 0, 0.5]], "relaxed_in": "r²SCAN", "starting_structure": "a calculated one from the Alexandria database"}, "values": {"unscreened_plasma_energy_of_free_electrons_eV": null, "polarisation_of_plasmon_and_onset": "none, as they are those of the mean ε", "lowest_plasmon_eV": null, "interband_onset_eV": null, "reflectance_percent": {"450 nm": 40, "550 nm": 36, "633 nm": 34, "650 nm": 34}, "permittivity_at_633_nm": {"ε1": 13, "ε2": 5.8}, "interband_ε2": {"0.5 eV": 5.1, "0.75 eV": 5.6, "1 eV": 5.3, "1.25 eV": 5.3, "1.5 eV": 5.6, "2 eV": 5.9, "3 eV": 13, "5 eV": 10}, "colour_CIELAB": {"L*": 67, "a*": 0, "b*": -5, "C*": 5}, "sunlight_absorbed_by_an_opaque_piece_percent": 64, "daylight_through_a_10_nm_film_percent": 42, "width_of_hyperbolic_range_eV": 0.0, "absorption_of_a_small_sphere_in_water_um2_per_um3": {"400 to 700 nm": 6.9, "700 to 1350 nm": 2.8}, "mean_interband_ε2_from_800_to_2500_nm": 5.5}, "ground_state": {"method": "r²SCAN", "program": "dft", "energy_above_hull_meV_per_atom": 102, "magnetic_order": "none"}, "notes_on_the_results": {"notes": ["In this method it is a semimetal, whose few free carriers depend on how the Fermi level is smeared. Their plasma energy comes out under 0.1 eV, which is too rough to count as a value, and the plasmon gets none either.", "Up to 8 eV, the mean ε₂ of the transitions between bands has a local peak of 17 at 4.0 eV. It is already over 1 at 0.3 eV, the lowest energy that is looked at, so no onset is given.", "At 633 nm, depending on the polarisation, it reflects 33% across c and 37% along c, a contrast of 4 points.", "The absorption of a small sphere of it in water has no strong, clear peak between 0.5 and 5 eV, but rises to 50 μm² per μm³ by 5 eV. The sphere's plasmon needs ε₁ near −3.5 and a small ε₂.", "From 3.97 eV to 5.02 eV, ε₁ is negative for one polarisation and positive for another. But to count as hyperbolic it has to be larger in size than ε₂ in both, and no such range is 0.05 eV wide. Within that stretch it comes nearest at 4.12 eV, where ε is 3.1 + 14i across c and −4.6 + 20i along c.", "The remaining notes are on the crystal's structure and ground state.", "The ground state's bands, in r²SCAN, touch or overlap only slightly, and that functional can close a real gap."]}, "run_times": {"this_property": ["r²SCAN single point with independent-particle optics (5 atoms, 588 k-points, 294-point k-mesh for the optics, 59 bands, k·p interpolation between the k-points): 30 s on 4 vCPUs (AMD EPYC)."]}}